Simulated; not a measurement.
{"series": "Al(N(CH3)2)3* → Al(N(CH3)2)2* + N(CH3)2* on NiAl(110)", "what_changes": "the layer that covers the face", "about": "These values are gathered from the members' own records, and the series may have further members that aren't given here. A pair of members is compared in the methods that have both. The methods disagree on it if two put it in opposite orders, each by more than any stated margin, and it's otherwise too close to tell if one is within that margin. Signs are counted likewise. A percentage is null where the mean size is within the margin. Agreement between methods doesn't show that they're right.", "quantities": [{"quantity": "the top above the free molecule, in eV", "methods_and_checks": ["Plane-wave PAW DFT. rev-vdW-DF2 made the structures and vibrations, from starts that learned potentials proposed, and r²SCAN+rVV10, optB88-vdW and RPBE are single points on those structures. optB88-vdW is close kin to rev-vdW-DF2, so their agreement shows little. RPBE has no dispersion, so it binds large fragments too weakly, to the slab and to each other. A star marks what is adsorbed. Energies are electronic, with no zero-point energy unless they say so. PET-MAD ran with D3 dispersion. A covered cell keeps its whole layer, and no barrier to getting through that is counted. Against 15 barriers of small molecules on Ru, Rh, Ir and NiAl, derived from measurements (three are those of functionals that match molecular beams, one of them RPBE), the mean absolute error was 0.41 eV (46% of the mean size) in rev-vdW-DF2, 0.50 (55%) in r²SCAN+rVV10, 0.35 (39%) in optB88-vdW and 0.16 (18%) in RPBE. On average rev-vdW-DF2 put the 7 from the gas 0.56 eV (77%) too low, the 5 splittings on the surface 0.29 eV (31%) too low and the 3 recombinations 0.28 eV (22%) too high. In rev-vdW-DF2, 29 differences between them of over 0.2 eV (0.87 on average) were 58% off, and 86% had the right sign. So rev-vdW-DF2 missed our pass mark (0.2 eV and 25%, with differences under 50% off and 85% right in sign). RPBE met it. Trends between faces are barely tested. No measured case had a halogen, a precursor or a large ligand, or was on Mo or a silicide. That check is of clean faces. Among spectators only two values were checked, water's binding among O on Ru and CO's barrier to burning among O on Rh (with 0.44 of a layer, against the measured 0.5), and the mean absolute error was 0.18 eV (20% of the mean size) in rev-vdW-DF2, 0.33 (37%) in r²SCAN+rVV10, 0.18 (21%) in optB88-vdW and 0.27 (30%) in RPBE. These are too few for a pass."], "members": [{"member": "none", "rev-vdW-DF2": -1.88, "r²SCAN+rVV10": -2.01, "optB88-vdW": -1.98, "RPBE": -0.11}, {"member": "iPr-amd*, 2 in the cell, or 1.2 a nm² (iPr-amd is N,N'-diisopropylacetamidinate, C8H17N2)", "note": "Its own record lists doubts.", "rev-vdW-DF2": -0.83, "r²SCAN+rVV10": -1.01, "optB88-vdW": -1.06, "RPBE": 2.12}, {"member": "iPr-dad*, 2 in the cell, or 1.2 a nm² (iPr-dad is 1,4-diisopropyl-1,4-diazabutadiene, C8H16N2)", "note": "Its own record lists doubts.", "rev-vdW-DF2": -1.15, "r²SCAN+rVV10": -1.46, "optB88-vdW": -1.32, "RPBE": 1.93}, {"member": "Me-amd*, 4 in the cell, or 2.4 a nm² (Me-amd is N,N'-dimethylacetamidinate, C4H9N2)", "note": "Its own record lists doubts.", "rev-vdW-DF2": -0.46, "r²SCAN+rVV10": -0.96, "optB88-vdW": -0.52, "RPBE": 3.64}, {"member": "acac*, 4 in the cell, or 2.4 a nm² (acac is acetylacetonate, C5H7O2)", "rev-vdW-DF2": 0.3, "r²SCAN+rVV10": -0.14, "optB88-vdW": 0.14, "RPBE": 4.58}, {"member": "dmap*, 4 in the cell, or 2.4 a nm² (dmap is 1-dimethylamino-2-propoxide, C5H12NO)", "note": "Its own record lists doubts. ", "rev-vdW-DF2": -0.02, "r²SCAN+rVV10": 0.07, "optB88-vdW": -0.42, "RPBE": 2.19}, {"member": "(Cp)*, 5 in the cell, or 3.0 a nm² (Cp is cyclopentadienyl, C5H5)", "note": "Its own record lists doubts. ", "rev-vdW-DF2": 0.32, "r²SCAN+rVV10": 0.61, "optB88-vdW": -0.39, "RPBE": 2.36}, {"member": "(EtCp)*, 5 in the cell, or 3.0 a nm² (EtCp is ethylcyclopentadienyl, C7H9)", "note": "Its own record lists doubts. ", "rev-vdW-DF2": 1.2, "r²SCAN+rVV10": 1.01, "optB88-vdW": 1.03, "RPBE": 4.01}, {"member": "CH2CHCH2*, 5 in the cell, or 3.0 a nm²", "note": "Its own record lists doubts. ", "rev-vdW-DF2": -0.84, "r²SCAN+rVV10": -0.7, "optB88-vdW": -1.29, "RPBE": 1.08}, {"member": "PF3*, 6 in the cell, or 3.7 a nm²", "note": "Its own record lists doubts.", "rev-vdW-DF2": -0.41, "r²SCAN+rVV10": -0.78, "optB88-vdW": -0.7, "RPBE": 2.96}, {"member": "N(CH3)2*, 7 in the cell, or 4.3 a nm²", "note": "Its own record lists doubts. ", "rev-vdW-DF2": 1.75, "r²SCAN+rVV10": 1.49, "optB88-vdW": 1.49, "RPBE": 5.92}, {"member": "Cl*, 10 in the cell, or 6.1 a nm²", "note": "Its own record lists doubts. ", "rev-vdW-DF2": -1.49, "r²SCAN+rVV10": -1.56, "optB88-vdW": -1.7, "RPBE": 1.0}, {"member": "CO*, 14 in the cell, or 8.5 a nm²", "note": "Its own record lists doubts.", "rev-vdW-DF2": 0.23, "r²SCAN+rVV10": 0.35, "optB88-vdW": -0.16, "RPBE": 2.68}, {"member": "Al*, 20 in the cell, or 12.2 a nm²", "rev-vdW-DF2": -1.81, "r²SCAN+rVV10": -2.01, "optB88-vdW": -1.84, "RPBE": -0.02}, {"member": "Ni*, 36 in the cell, or 21.9 a nm²", "note": "Its own record lists doubts.", "rev-vdW-DF2": -3.11, "r²SCAN+rVV10": -3.62, "optB88-vdW": -3.17, "RPBE": -1.22}], "agreement": {"margin": 0.05, "all methods but RPBE": {"on_each_member's_sign": {"agree": 11, "disagree": 4}, "on_each_pair's_order": {"agree": 93, "disagree": 8, "too_close_to_tell": 4}}, "all methods": {"on_each_member's_sign": {"agree": 4, "disagree": 10, "too_close_to_tell": 1}, "on_each_pair's_order": {"agree": 86, "disagree": 16, "too_close_to_tell": 3}}, "r²SCAN+rVV10 against rev-vdW-DF2": {"on_each_member's_sign": {"agree": 13, "disagree": 1, "too_close_to_tell": 1}, "on_each_pair's_order": {"agree": 96, "disagree": 4, "too_close_to_tell": 5}, "mean_difference": -0.168, "mean_absolute_difference_as_percent_of_the_mean_size": 24.1, "mean_absolute_difference_in_changes_between_members_as_percent_of_their_mean_size": 19.7}, "optB88-vdW against rev-vdW-DF2": {"on_each_member's_sign": {"agree": 12, "disagree": 2, "too_close_to_tell": 1}, "on_each_pair's_order": {"agree": 99, "disagree": 1, "too_close_to_tell": 5}, "mean_difference": -0.246, "mean_absolute_difference_as_percent_of_the_mean_size": 23.4, "mean_absolute_difference_in_changes_between_members_as_percent_of_their_mean_size": 13.8}, "RPBE against rev-vdW-DF2": {"on_each_member's_sign": {"agree": 7, "disagree": 6, "too_close_to_tell": 2}, "on_each_pair's_order": {"agree": 93, "disagree": 9, "too_close_to_tell": 3}, "mean_difference": 2.75, "mean_absolute_difference_as_percent_of_the_mean_size": 261.5, "mean_absolute_difference_in_changes_between_members_as_percent_of_their_mean_size": 70.1}}}]}